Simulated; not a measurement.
{"step": "Si2H6* + Br* → SiH3SiH2* + HBr*", "covered_by": "Br*, 7 in the cell, or 6.3 a nm²", "face": "Mo(321)", "about": "Part of a network of reactions for the thermal atomic layer deposition of Mo on itself. The slab was cut from the crystal at rev-vdW-DF2's lattice (a = 3.149 Å), and is 8.2 Å thick, with its lowest 45% of atoms held. It has narrow (110) terraces, between close-packed steps. In rev-vdW-DF2's tests of this slab with Cl, CO and an adatom, a finer k-mesh than the energies' moved an energy of adsorption by up to 0.02 eV (0.9%), a wider cell (where the site was the same) by 0.010 eV (0.5%), and more held layers by 0.007 eV (0.4%), where the percentages are of those energies' mean size.", "method": "Plane-wave PAW DFT in our DFT code. rev-vdW-DF2 made the structures and vibrations, from starts that learned potentials proposed, and r²SCAN+rVV10, optB88-vdW and RPBE are single points on those structures. optB88-vdW is close kin to rev-vdW-DF2, so their agreement shows little. RPBE has no dispersion, so it binds large fragments too weakly, to the slab and to each other. A star marks what is adsorbed. Energies are electronic, with no zero-point energy unless they say so. PET-MAD ran with D3 dispersion. The slab is Mo66, with its lowest 30 atoms held, in a cell of 1.11 nm² by 27.5 Å, with a dipole correction. Its k-mesh is 2×2 shifted for structures and 3×3 for energies, which are extrapolated from a Gaussian smearing of 0.2 eV. Each energy had a search for lower electronic states. rev-vdW-DF2's also tested for a magnet, and the other methods have spin only where it found one. In a bond or a structure the slab's atoms are marked (s) and the layer's (l), and z is from the slab's highest atom under the layer alone. Atoms count as bonded within 1.22 times the sum of their covalent radii plus 0.1 Å, and hollows of different stacking aren't told apart. Wavenumbers are with the slab held still, so by the reduced mass the stretch of a bond to one of its atoms is too low, by up to about half where that atom is much the lighter. The layer is held still too, so the stretch of a heavy atom's bond to one of its light atoms can be several times too low. The layer's copies are spectators, and whatever the equation names is added to them. Every structure has that same count, which stay whole on the slab but are arranged anew, and its energy is taken against the layer alone, as its own search arranged it, which needn't be the lowest way. What is added can squeeze the spectators into the rest of a small cell, which can cost more than on a wide face at this coverage. Only a metal atom that is added, bare or in a complex, may bond to spectators, and not if one of its ligands is their like. Any other bond to one counts as another species, and so as another step. Whether such a layer would form, or last at a process's temperature, isn't tested here. Each reactant and product is at its lowest found, in a cell of its own with the whole layer. But Si2H6* was sought by landing the free molecule, so a lower form may lie behind a barrier. A path may pass through such a form, and the values still count from the given one.", "the_layer_alone_in_rev-vdW-DF2": {"copies_by_their_bonds": {"Br to 3 Mo": 4, "Br to 2 Mo": 3}}, "search": "The learned potential PET-MAD began 36 scans and 80 guesses with the bonds half made, and refined the lowest.", "known_errors": ["Against 15 barriers of small molecules on Ru, Rh, Ir and NiAl, derived from measurements (three are those of functionals that match molecular beams, one of them RPBE), the mean absolute error was 0.41 eV (46% of the mean size) in rev-vdW-DF2, 0.50 (55%) in r²SCAN+rVV10, 0.35 (39%) in optB88-vdW and 0.16 (18%) in RPBE. On average rev-vdW-DF2 put the 7 from the gas 0.56 eV (77%) too low, the 5 splittings on the surface 0.29 eV (31%) too low and the 3 recombinations 0.28 eV (22%) too high. In rev-vdW-DF2, 29 differences between them of over 0.2 eV (0.87 on average) were 58% off, and 86% had the right sign. So rev-vdW-DF2 missed our pass mark (0.2 eV and 25%, with differences under 50% off and 85% right in sign). RPBE met it. Trends between faces are barely tested. No measured case had a halogen, a precursor or a large ligand, or was on Mo or a silicide.", "That check is of clean faces. Among spectators only two values were checked, water's binding among O on Ru and CO's barrier to burning among O on Rh (with 0.44 of a layer, against the measured 0.5), and the mean absolute error was 0.18 eV (20% of the mean size) in rev-vdW-DF2, 0.33 (37%) in r²SCAN+rVV10, 0.18 (21%) in optB88-vdW and 0.27 (30%) in RPBE. These are too few for a pass.", "A lower arrangement may exist. A fragment that is no step's reactant has seldom had such a start.", "Of 161 random states and tops on covered faces, a search twice as long from another seed found one lower by over 0.1 eV for 29 (18%), by 1.12 eV at most, and only a higher one for 25. It found one for 1 of the 2 that had none.", "In 14 random cases with no spin in the narrower cells, VASP's r²SCAN+rVV10 gave the saddles' heights over their two ends within 0.008 eV of this program's on average (1.0% of their mean size), and 0.04 eV at worst."], "outcome": "Its barrier is unknown, which doesn't show that the step is slow. The search with the potential found no path from these reactants to these products. That may mean that the layer leaves it no room or reacts with it, or only that the search failed.", "reaction_energy_eV": {"covered": {"rev-vdW-DF2": 0.84, "r²SCAN+rVV10": 0.89, "optB88-vdW": 0.96, "RPBE": 0.57, "range": "0.39 eV, 48% of their mean size (0.12 eV without RPBE)", "signs": "agree"}, "clean": {"rev-vdW-DF2": 1.24, "r²SCAN+rVV10": 1.31, "optB88-vdW": 1.38, "RPBE": 1.35}}, "notes": ["HBr* is bound differently on the clean face (Br to 2 Mo), so the two faces' values are of unlike states."], "doubts": ["Some of these results are doubtful; see the notes after them."], "notes_on_the_results": {"doubts": ["In rev-vdW-DF2 3 of 7 starts of Si2H6* didn't stay as they were. The lowest of those became SiH3SiH2* + H*, 0.01 eV above the given state, which may be short-lived.", "On PET-MAD 30 of 56 starts of Si2H6* broke up, so it may split where it reaches the slab, as most of those starts put it in a ready hole in the layer. Its state is only the lowest that stayed whole.", "In rev-vdW-DF2 2 of 3 starts of Si2H6* on the clean face didn't stay as they were. The lowest of those became 2 SiH* + 4 H*, 3.87 eV below the given state, which may be short-lived.", "On PET-MAD 40 of 40 starts of Si2H6* on the clean face broke up, so it may split as it lands. Its state is only the lowest that stayed whole.", "In rev-vdW-DF2 4 of 6 starts of SiH3SiH2* on the clean face didn't stay as they were. The lowest of those became 2 SiH2* + H*, 0.03 eV below the given state, which may be short-lived."]}, "run_times": ["a search for a fragment's layers with the learned potential PET-MAD (80 atoms): 1,200 s on 16 vCPUs (AMD EPYC).", "anneals by molecular dynamics, and relaxations with a learned potential, and not DFT (73 atoms): 96 s on one shared H100.", "relaxations with a learned potential, and not DFT (73 atoms): 1 s on one shared H100.", "rev-vdW-DF2 relaxation of a slab in our DFT code, 4 runs (73 atoms): 66 to 90 s each on 16 vCPUs (AMD EPYC).", "rev-vdW-DF2 single point on a slab in our DFT code, with a search for lower electronic states (73 atoms): 418 s on 16 vCPUs (AMD EPYC).", "a search for a fragment's poses with the learned potential PET-MAD (74 atoms): 221 s on 16 vCPUs (AMD EPYC).", "a search for a fragment's poses among spectators with the learned potential PET-MAD (81 atoms): 518 s on 16 vCPUs (AMD EPYC).", "a search for a step's saddles with the learned potential PET-MAD (82 atoms): 731 s on 16 vCPUs (Intel Xeon)."]}